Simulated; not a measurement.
{"material": "P6₃/mmc TiSe(10-10) on C2/m TiO(001)", "family": "joints between two conductors", "design": {"substrate": "TiO", "film": "TiSe", "fit": 1}, "method": "One abrupt interface between two stoichiometric slabs in vacuum, at 0 K, with the film strained to the substrate. Each crystal was relaxed beforehand in r²SCAN+rVV10 in VASP. The learned potential PET-MAD ranked its faces and endings, and with D3 chose the arrangement, and but for a ferromagnet set the film's thinning and inner displacements and each slab's far face, which DFT holds as they are. r²SCAN+rVV10 in our DFT code (PAW, 480 eV, dipole correction) relaxed up to 6 Å on each side of the interface, and the same atoms of each slab alone, for up to three pairs of endings. The values are those of the pair with the highest work of separation less what its two cuts cost in the potential.", "check_against_measurements": {"summary": "The works were compared with published values for 30 pairs. The 6 pairs of solid elements, whose values rest on estimated surface energies, were 0.27 J/m² off (root mean square), but the 24 of a metal on a carbide, nitride or boride, mostly measured as liquid drops and then raised by 28% (the median by which the solid metals' calculated surface energies exceed their liquids' measured surface tensions), were 1.3 J/m² too high on average, and their differences hardly beat predicting none (1.15 against 1.26 J/m²). The work functions of 41 faces, nearly all of elements, were 0.31 eV off, and 0.11 eV too low on average. Works between other compounds, and the distance, are unchecked. About a fifth of the library was added after this comparison: most of its magnets, ordered alloys and semimetals, every crystal of over 24 atoms, and those with Pr, Nd or a noble gas.", "properties": {"work of separation": {"bar": "missed, with an error in a change of 1.18 J/m², against a bar of 0.45 and 1.44 for predicting no change", "least_change_taken_as_resolved": "1.45 J/m²"}, "contact potential": {"bar": "missed, with an error in a change of 0.41 eV, against a bar of 0.30 and 0.82 for predicting no change", "least_change_taken_as_resolved": "0.45 eV"}}}, "known_limit": "Where a line on other endings gives only their values, their warnings weren't printed. Such an ending may have a field, charge in its bands, next to no gap or rearranged atoms, as about half of those in a test of junctions did.", "warnings": ["Nothing tests whether the two crystals would react, or whether this interface could be grown. Other faces, endings or oxygen contents can give very different values."], "caution": "Some of these results are doubtful; see the notes after them.", "substrate": {"formula": "TiO", "space_group": "C2/m", "lattice_lengths_A": [9.291, 4.128, 5.825], "face": "(001)", "cells_in_the_ending": 1, "outer_planes_before_relaxing": "TiO, TiO at 0.9 Å, Ti at 1.8 Å, TiO at 2.7 Å", "bare_work_function_eV": 2.88}, "film": {"formula": "TiSe", "space_group": "P6_3/mmc", "lattice_lengths_A": [3.415, 3.415, 6.753], "face": "(10-10)", "cells_in_the_ending": 1, "outer_planes_before_relaxing": "Se, Ti₂ at 1.0 Å, Se at 2.0 Å, Se at 3.0 Å", "bare_work_function_eV": 4.0}, "fit": "4 cells of TiSe(10-10) on 5 of TiO(001), with [1-21-3] along [1-30], in 95.9 Å² and 214 atoms; the film is strained by +3.7% and +0.3% in the plane and −1.3% along its normal", "values": {"work_of_separation_J_per_m2": 1.28, "shortest_distance_across_A": 2.02, "contact_potential_eV": 1.12}, "standard_errors": {}, "definitions": {"work_of_separation_J_per_m2": "The energy to part the interface into two relaxed slabs, with the film still strained.", "shortest_distance_across_A": "The shortest distance between an atom of the substrate and one of the film.", "contact_potential_eV": "The film's work function less the substrate's, on the bare faces that join."}, "search": ["the learned potential PET-MAD, with D3's dispersion, relaxed 32 placings of 2 pairs of endings, and has a work of separation of 1.40 J/m² for this one", "TiO ends, before relaxing and in one cell of its face, in TiO, TiO at 0.9 Å, Ti at 1.8 Å, TiO at 2.7 Å", "TiSe ends, before relaxing and in one cell of its face, in Se, Ti₂ at 1.0 Å, Se at 2.0 Å, Se at 3.0 Å"], "other_endings": ["in the same DFT with TiO ending in O, TiO at 1.0 Å, TiO at 1.9 Å, Ti at 2.8 Å, which ranks 0.19 J/m² behind: contact potential +0.01 eV and work of separation 1.08 J/m²"], "bonding": "shortest distance across 2.02 Å (Ti–O, the film's atom first); contacts within 1.17 times their covalent radii and 0.7 Å of both atoms' shortest: Ti–O 2.1 per nm² at 2.02–2.07 Å, Se–Ti 6.3 per nm² at 2.50–2.91 Å, Ti–Ti 3.1 per nm² at 3.00–3.18 Å", "structure": {"cell_A": [[-6.192, -4.645, 0.0], [8.256, -9.291, 0.0], [0.0, 0.0, 40.96]], "symbols": "O O Ti Ti O Ti O Ti Ti O O O Ti Ti O Ti O Ti Ti O O O Ti Ti O Ti O Ti Ti O O O Ti Ti O Ti O Ti Ti O O O Ti Ti O Ti O Ti Ti O O O Ti Ti O Ti O Ti Ti O O O Ti Ti O Ti O Ti Ti O O O Ti Ti O Ti O Ti Ti O O O Ti Ti O Ti O Ti Ti O O O Ti Ti O Ti O Ti Ti O O O Ti Ti O Ti O Ti Ti O O O Ti Ti O Ti O Ti Ti O O O Ti Ti O Ti O Ti Ti O O O Ti Ti O Ti O Ti Ti O O O Ti Ti O Ti O Ti Ti O Se Ti Ti Se Se Ti Ti Se Se Ti Ti Se Se Ti Ti Se Se Ti Ti Se Se Ti Ti Se Se Ti Ti Se Se Ti Ti Se Se Ti Ti Se Se Ti Ti Se Se Ti Ti Se Se Ti Ti Se Se Ti Ti Se Se Ti Ti Se Se Ti Ti Se Se Ti Ti Se", "substrate_atoms": 150, "positions_from_the_learned_potential_A": [[-0.01, -8.91, 6.55], [2.06, -7.09, 7.39], [0.0, -7.24, 7.3], [2.06, -5.2, 8.11], [-0.0, -5.37, 8.27], [2.06, -8.13, 9.17], [2.06, -6.29, 10.05], [0.0, -6.44, 10.1], [0.0, -9.07, 10.97], [2.06, -9.18, 11.01], [-0.0, -7.26, 11.91], [2.06, -5.33, 12.85], [-0.0, -5.47, 12.9], [-0.0, -8.03, 13.74], [2.06, -8.27, 13.84], [2.06, -6.39, 14.69], [-0.0, -9.15, 15.55], [-0.0, -4.74, 15.65], [-0.0, -7.3, 16.49], [2.06, -7.44, 16.54], [-0.02, -5.52, 17.48], [-0.0, -8.26, 18.39], [2.05, -8.34, 18.41], [-0.02, -6.36, 19.32], [2.06, -6.47, 19.3], [0.02, -9.22, 20.27], [0.01, -7.4, 21.19], [2.09, -7.42, 21.2], [0.02, -5.62, 22.12], [2.01, -5.48, 21.86], [-2.07, -4.26, 6.55], [-0.0, -2.45, 7.39], [-2.06, -2.6, 7.3], [-0.0, -0.55, 8.11], [6.19, -10.02, 8.27], [-0.01, -3.49, 9.17], [-0.0, -1.64, 10.05], [-2.06, -1.8, 10.1], [-2.06, -4.43, 10.97], [-0.0, -4.53, 11.01], [-2.06, -2.61, 11.91], [0.0, -0.68, 12.85], [6.19, -10.12, 12.9], [-2.06, -3.39, 13.74], [-0.0, -3.62, 13.84], [-0.0, -1.74, 14.69], [-2.06, -4.5, 15.55], [6.19, -9.38, 15.65], [-2.06, -2.65, 16.49], [-0.0, -2.8, 16.54], [6.2, -10.17, 17.48], [-2.06, -3.62, 18.39], [-0.02, -3.7, 18.4], [-2.06, -1.72, 19.3], [0.0, -1.83, 19.33], [-2.05, -4.63, 20.31], [-2.06, -2.76, 21.16], [-0.01, -2.78, 21.2], [6.18, -10.31, 22.22], [0.02, -1.01, 22.28], [4.12, -8.91, 6.55], [6.19, -7.09, 7.39], [4.13, -7.24, 7.3], [-0.0, -9.84, 8.11], [4.13, -5.37, 8.27], [6.19, -8.13, 9.17], [-0.0, -10.93, 10.05], [4.13, -6.44, 10.1], [4.13, -9.07, 10.97], [6.19, -9.18, 11.01], [4.13, -7.26, 11.91], [-0.0, -9.97, 12.85], [4.13, -5.47, 12.9], [4.13, -8.03, 13.74], [6.19, -8.27, 13.84], [-0.0, -11.03, 14.69], [4.13, -9.15, 15.55], [4.13, -4.74, 15.65], [4.13, -7.3, 16.49], [6.19, -7.44, 16.54], [4.14, -5.51, 17.47], [4.13, -8.26, 18.35], [6.22, -8.35, 18.42], [4.14, -6.35, 19.26], [0.01, -11.11, 19.34], [4.12, -9.21, 20.18], [4.15, -7.4, 21.11], [6.21, -7.47, 21.22], [4.15, -5.53, 21.93], [0.02, -10.24, 22.01], [2.06, -4.26, 6.55], [-2.07, -7.09, 7.39], [2.07, -2.6, 7.3], [-2.07, -5.2, 8.11], [-4.13, -5.37, 8.27], [-2.07, -8.13, 9.17], [-2.06, -6.29, 10.05], [-4.13, -6.44, 10.1], [2.07, -4.43, 10.97], [-2.06, -9.18, 11.01], [2.06, -2.61, 11.91], [-2.06, -5.33, 12.85], [-4.13, -5.47, 12.9], [2.06, -3.39, 13.74], [-2.06, -8.27, 13.84], [-2.06, -6.39, 14.69], [2.06, -4.5, 15.55], [-4.13, -4.74, 15.65], [2.06, -2.65, 16.49], [-2.06, -7.44, 16.54], [-4.13, -5.51, 17.47], [2.06, -3.59, 18.34], [-2.05, -8.33, 18.43], [-4.13, -6.32, 19.28], [-2.06, -6.48, 19.35], [2.06, -4.59, 20.15], [2.03, -2.77, 20.98], [-2.08, -7.39, 21.3], [-4.07, -5.67, 22.06], [-2.0, -5.48, 22.26], [2.06, -13.55, 6.55], [4.13, -11.74, 7.39], [2.07, -11.89, 7.3], [4.13, -9.84, 8.11], [2.06, -10.02, 8.27], [-4.14, -3.49, 9.17], [4.13, -10.93, 10.05], [2.06, -11.09, 10.1], [2.07, -13.72, 10.97], [-4.13, -4.53, 11.01], [2.06, -11.9, 11.91], [4.13, -9.97, 12.85], [2.06, -10.12, 12.9], [2.06, -12.68, 13.74], [-4.13, -3.62, 13.84], [4.13, -11.03, 14.69], [2.06, -13.79, 15.55], [2.06, -9.38, 15.65], [2.06, -11.94, 16.49], [4.13, -12.09, 16.54], [2.05, -10.16, 17.47], [2.06, -12.92, 18.39], [-4.13, -3.7, 18.41], [2.07, -11.02, 19.27], [4.13, -11.11, 19.26], [8.22, -9.29, 20.33], [2.07, -12.04, 21.12], [4.13, -12.2, 21.11], [2.04, -10.29, 22.15], [4.21, -10.32, 21.72], [0.48, -12.03, 34.41], [2.21, -13.52, 33.17], [5.45, -9.38, 33.17], [3.83, -11.45, 32.64], [6.93, -9.13, 31.26], [0.65, -1.28, 30.51], [5.47, -11.17, 30.5], [3.58, -9.71, 29.54], [0.48, -12.04, 28.5], [2.42, -13.52, 27.63], [5.32, -9.43, 27.51], [3.78, -11.46, 26.77], [7.1, -9.15, 25.48], [2.22, -11.63, 24.83], [5.01, -7.82, 25.03], [3.55, -9.63, 24.07], [-1.07, -1.58, 34.41], [0.66, -3.06, 33.17], [-2.29, -3.57, 33.17], [-3.91, -5.64, 32.64], [-0.81, -3.32, 31.26], [1.17, -4.76, 30.51], [-2.27, -5.37, 30.5], [-4.16, -3.9, 29.54], [-1.06, -1.61, 28.49], [0.84, -3.05, 27.56], [-2.49, -3.63, 27.49], [-3.96, -5.65, 26.47], [-0.83, -3.36, 25.47], [0.49, -1.44, 24.29], [5.48, -11.1, 24.95], [-4.15, -3.66, 23.62], [-0.55, -5.06, 34.41], [1.18, -6.55, 33.17], [-1.77, -7.06, 33.17], [2.8, -4.48, 32.64], [-0.3, -6.81, 31.26], [1.68, -8.25, 30.51], [-1.75, -8.85, 30.5], [-3.65, -7.39, 29.54], [-0.6, -5.06, 28.48], [1.32, -6.51, 27.57], [-2.0, -7.07, 27.46], [2.76, -4.49, 26.71], [-0.3, -6.77, 25.45], [1.15, -4.73, 24.73], [-2.26, -5.42, 24.45], [-3.59, -7.56, 23.71], [-0.04, -8.55, 34.41], [1.7, -10.03, 33.17], [4.94, -5.89, 33.17], [3.32, -7.96, 32.64], [0.22, -10.29, 31.26], [2.2, -11.73, 30.51], [4.96, -7.69, 30.5], [3.06, -6.22, 29.54], [-0.08, -8.52, 28.49], [1.83, -9.99, 27.62], [4.77, -5.91, 27.6], [3.29, -7.98, 26.84], [0.2, -10.28, 25.51], [1.71, -8.23, 24.91], [-1.78, -8.79, 24.87], [3.24, -6.36, 24.06]], "relaxed_positions_A": [[-0.01, -8.91, 6.55], [2.06, -7.09, 7.39], [0.0, -7.24, 7.3], [2.06, -5.2, 8.11], [-0.0, -5.37, 8.27], [2.06, -8.13, 9.17], [2.06, -6.29, 10.05], [0.0, -6.44, 10.1], [0.0, -9.07, 10.97], [2.06, -9.18, 11.01], [0.0, -7.26, 11.91], [2.06, -5.33, 12.85], [0.0, -5.47, 12.9], [0.0, -8.03, 13.74], [2.06, -8.27, 13.84], [2.06, -6.39, 14.69], [0.0, -9.15, 15.55], [0.0, -4.74, 15.65], [0.0, -7.3, 16.49], [2.06, -7.44, 16.54], [-0.01, -5.52, 17.48], [-0.0, -8.22, 18.43], [2.06, -8.38, 18.45], [-0.0, -6.27, 19.33], [2.06, -6.54, 19.35], [0.01, -9.28, 20.28], [0.02, -7.41, 21.12], [2.09, -7.58, 21.2], [0.07, -5.62, 22.11], [2.05, -5.61, 21.91], [-2.07, -4.26, 6.55], [-0.0, -2.45, 7.39], [-2.06, -2.6, 7.3], [-0.0, -0.55, 8.11], [6.19, -10.02, 8.27], [-0.01, -3.49, 9.17], [-0.0, -1.64, 10.05], [-2.06, -1.8, 10.1], [-2.06, -4.43, 10.97], [-0.0, -4.53, 11.01], [-2.06, -2.61, 11.91], [0.0, -0.68, 12.85], [6.19, -10.12, 12.9], [-2.06, -3.39, 13.74], [0.0, -3.62, 13.84], [0.0, -1.74, 14.69], [-2.06, -4.5, 15.55], [6.19, -9.38, 15.65], [-2.06, -2.65, 16.49], [0.0, -2.8, 16.54], [6.2, -10.16, 17.47], [-2.06, -3.6, 18.41], [-0.02, -3.73, 18.45], [-2.05, -1.67, 19.27], [0.0, -1.89, 19.38], [-2.06, -4.69, 20.29], [-2.07, -2.79, 21.06], [-0.0, -2.97, 21.24], [6.16, -10.39, 22.16], [-0.0, -1.04, 22.18], [4.12, -8.91, 6.55], [6.19, -7.09, 7.39], [4.13, -7.24, 7.3], [-0.0, -9.84, 8.11], [4.13, -5.37, 8.27], [6.19, -8.13, 9.17], [-0.0, -10.93, 10.05], [4.13, -6.44, 10.1], [4.13, -9.07, 10.97], [6.19, -9.18, 11.01], [4.13, -7.26, 11.91], [0.0, -9.97, 12.85], [4.13, -5.47, 12.9], [4.13, -8.03, 13.74], [6.19, -8.27, 13.84], [0.0, -11.03, 14.69], [4.13, -9.15, 15.55], [4.13, -4.74, 15.65], [4.13, -7.3, 16.49], [6.19, -7.44, 16.54], [4.14, -5.51, 17.47], [4.14, -8.23, 18.38], [6.22, -8.37, 18.46], [4.15, -6.31, 19.29], [0.01, -11.17, 19.38], [4.12, -9.28, 20.19], [4.14, -7.46, 21.09], [6.21, -7.54, 21.24], [4.14, -5.61, 21.97], [0.0, -10.32, 22.06], [2.06, -4.26, 6.55], [-2.07, -7.09, 7.39], [2.07, -2.6, 7.3], [-2.07, -5.2, 8.11], [-4.13, -5.37, 8.27], [-2.07, -8.13, 9.17], [-2.06, -6.29, 10.05], [-4.13, -6.44, 10.1], [2.07, -4.43, 10.97], [-2.06, -9.18, 11.01], [2.06, -2.61, 11.91], [-2.06, -5.33, 12.85], [-4.13, -5.47, 12.9], [2.06, -3.39, 13.74], [-2.06, -8.27, 13.84], [-2.06, -6.39, 14.69], [2.06, -4.5, 15.55], [-4.13, -4.74, 15.65], [2.06, -2.65, 16.49], [-2.06, -7.44, 16.54], [-4.13, -5.52, 17.47], [2.07, -3.56, 18.39], [-2.04, -8.37, 18.44], [-4.12, -6.27, 19.31], [-2.06, -6.57, 19.4], [2.1, -4.65, 20.17], [2.05, -2.82, 20.99], [-2.08, -7.46, 21.38], [-4.07, -5.76, 22.09], [-1.97, -5.55, 22.26], [2.06, -13.55, 6.55], [4.13, -11.74, 7.39], [2.07, -11.89, 7.3], [4.13, -9.84, 8.11], [2.06, -10.02, 8.27], [-4.14, -3.49, 9.17], [4.13, -10.93, 10.05], [2.06, -11.09, 10.1], [2.07, -13.72, 10.97], [-4.13, -4.53, 11.01], [2.06, -11.9, 11.91], [4.13, -9.97, 12.85], [2.06, -10.12, 12.9], [2.06, -12.68, 13.74], [-4.13, -3.62, 13.84], [4.13, -11.03, 14.69], [2.06, -13.79, 15.55], [2.06, -9.38, 15.65], [2.06, -11.94, 16.49], [4.13, -12.09, 16.54], [2.06, -10.17, 17.47], [2.06, -12.89, 18.42], [-4.13, -3.73, 18.45], [2.06, -10.95, 19.3], [4.13, -11.19, 19.34], [8.23, -9.33, 20.31], [2.07, -12.08, 21.11], [4.13, -12.32, 21.15], [2.06, -10.36, 22.18], [4.21, -10.41, 21.79], [0.58, -12.12, 34.65], [2.32, -13.61, 33.42], [5.56, -9.47, 33.42], [3.94, -11.54, 32.88], [7.03, -9.22, 31.51], [0.75, -1.37, 30.75], [5.58, -11.26, 30.75], [3.68, -9.8, 29.79], [0.61, -12.13, 28.71], [2.56, -13.59, 27.81], [5.46, -9.53, 27.64], [3.91, -11.52, 26.93], [7.27, -9.33, 25.63], [2.33, -11.77, 25.02], [5.14, -7.98, 25.18], [3.53, -9.72, 24.18], [-0.97, -1.67, 34.65], [0.77, -3.15, 33.42], [-2.18, -3.66, 33.42], [-3.8, -5.73, 32.88], [-0.71, -3.41, 31.51], [1.27, -4.85, 30.75], [-2.17, -5.46, 30.75], [-4.06, -3.99, 29.79], [-0.92, -1.68, 28.71], [0.95, -3.19, 27.79], [-2.39, -3.65, 27.8], [-3.75, -5.71, 26.72], [-0.81, -3.54, 25.77], [0.08, -2.0, 23.95], [5.57, -11.2, 24.99], [-4.04, -3.74, 23.69], [-0.45, -5.15, 34.65], [1.28, -6.64, 33.42], [-1.67, -7.15, 33.42], [2.9, -4.57, 32.88], [-0.19, -6.9, 31.51], [1.79, -8.34, 30.75], [-1.65, -8.94, 30.75], [-3.54, -7.48, 29.79], [-0.48, -5.16, 28.72], [1.43, -6.6, 27.74], [-1.9, -7.22, 27.71], [2.89, -4.59, 26.9], [-0.25, -6.87, 25.72], [1.23, -4.85, 24.9], [-1.94, -5.45, 24.33], [-3.59, -7.53, 23.86], [0.07, -8.64, 34.65], [1.8, -10.12, 33.42], [5.04, -5.98, 33.42], [3.42, -8.05, 32.88], [0.32, -10.38, 31.51], [2.3, -11.82, 30.75], [5.06, -7.78, 30.75], [3.16, -6.32, 29.79], [0.04, -8.62, 28.73], [1.97, -10.05, 27.77], [4.87, -6.01, 27.83], [3.45, -8.05, 27.03], [0.27, -10.37, 25.73], [1.81, -8.27, 25.21], [-1.73, -8.82, 25.02], [3.36, -6.41, 24.21]], "largest_force_eV_per_A": 0.076}, "notes_on_the_results": {"warnings": ["The interface has rearranged, moving an atom of Ti in TiSe by 1.3 Å. The work includes that, and another search could end elsewhere."]}, "run_times": ["structure search with the learned potential PET-MAD and D3 (214 atoms): 603 s on 16 vCPUs (AMD EPYC).", "r²SCAN+rVV10 relaxation of a slab in our DFT code, 5 runs (64 to 214 atoms): 71 to 2,712 s each on 16 vCPUs (AMD EPYC, Intel Xeon).", "r²SCAN+rVV10 single point of a slab in our DFT code, 2 runs (214 atoms): 331 to 368 s each on 60 vCPUs (AMD EPYC).", "r²SCAN+rVV10 single point of a slab in our DFT code, 3 runs (64 to 150 atoms): 95 to 277 s each on 16 vCPUs (Intel Xeon)."]}